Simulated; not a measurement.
{"formula": "Y3Ga2Al7", "space_group": "Cmmm", "property": "Bader charges", "method": {"name": "r²SCAN, with Bader's analysis of the density", "program": "our DFT code", "known_error": "In our tests on over 100 crystals, our DFT code's and VASP's mean charges of an element differed by 0.01 e in the median, and by about 0.3 e at most, in perchlorates, where our DFT code's match a calculation with all the electrons."}, "notes": ["Sites are numbered by element in the order of the structure's list, and are given only where an element's atoms differ by 0.05 e or more.", "A Bader charge is not an oxidation state: in a salt it's usually smaller, and in an alloy it also counts how the atoms share the space.", "Our own script averages the atoms' charges, and gives any maximum of the density on a bond between two like atoms of a non-metal or metalloid to those atoms.", "Electrons between the atoms, as in an electride, count as an atom's unless the density has a maximum there."], "caution": "Some of these results are doubtful; see the notes after them.", "values": {"mean_charges_e": {"Y": 1.46, "Ga": -2.23, "Al": null}, "charges_of_unlike_sites_e": {"Y1": 1.27, "Y2": 1.56}, "mean_basin_volumes_Å3": {"Y": 16.7, "Ga": 28.9, "Al": 17.4}, "electrons_outside_the_atoms_per_formula_unit": null}, "structure": {"cell": {"a": 4.229, "b": 27.386, "c": 4.101}, "sites": [["Y", "2a", 0, 0, 0], ["Y", "4j", 0, 0.3189, 0.5], ["Ga", "4i", 0, 0.1377, 0], ["Al", "2c", 0.5, 0, 0.5], ["Al", "4i", 0, 0.2276, 0], ["Al", "4i", 0, 0.4184, 0], ["Al", "4j", 0, 0.081, 0.5]], "relaxed_in": "r²SCAN", "starting_structure": "a calculated one from the Alexandria database"}, "ground_state": {"method": "r²SCAN", "program": "our DFT code", "energy_above_hull_meV_per_atom": 69, "magnetic_order": "none"}, "notes_on_the_results": {"notes": ["The density has maxima away from the nuclei, whose 1.38 electrons per formula unit belong to no atom.", "Some are so faint that a small change of the density could remove them. Al has +0.21 e with them and about +0.01 without, so its charge is not settled.", "The basins leave out 3% of the cell, where the density is under 0.001 electrons per bohr³ or belongs to no atom."]}, "run_times": {"this_property": ["Our DFT code, r²SCAN single point with Bader charges (12 atoms, 384 k-points): 12 s on 16 vCPUs (AMD EPYC)."]}}